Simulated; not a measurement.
{"formula": "CrSbS4", "space_group": "C2/m", "property": "magnetic ordering temperature, exchange couplings and magnons", "method": {"name": "r²SCAN linear response, with a classical Monte Carlo", "program": "The DFT code and UppASD 6.0.2"}, "notes": ["The spins are turned slightly, with all the electrons free to relax, and the energy is mapped on E = −Σ J e·e over pairs of unit vectors, so a positive J favours parallel spins.", "The magnons are from linear spin-wave theory without anisotropy.", "The Curie–Weiss temperature is much rougher than an ordering temperature, and can have the wrong sign where couplings compete.", "A coupling's neighbours are the number of such pairs that an atom of its first site has, on average.", "With the same couplings, quantum spins S would have mean-field and Curie–Weiss temperatures (S + 1)/S times as large as these classical ones.", "The values leave out spin–orbit coupling.", "The remaining notes are on the crystal's structure and ground state.", "Without a U, the gap in r²SCAN+rVV10 of a compound with moments on an open d shell can be several times too narrow.", "r²SCAN+rVV10 can choose the wrong magnetic order, or give one to a crystal that really has none."], "caution": "Some of these results are doubtful; see the notes after them.", "structure": {"cell": {"a": 13.066, "b": 3.55, "c": 6.092, "beta": 116.8}, "sites": [["Cr", "2a", 0, 0, 0], ["Sb", "2d", 0, 0.5, 0.5], ["S", "4i", 0.1233, 0, 0.8015], ["S", "4i", 0.3851, 0, 0.7304]], "relaxed_in": "r²SCAN+rVV10", "starting_structure": "a calculated one from the Open Quantum Materials Database"}, "values": {"neel_temperature_K": 123, "mean_field_temperature_K": 230, "curie_weiss_temperature_K": -116, "model_keeps_the_order": true, "magnon_bandwidth_meV": 54, "fastest_magnon_speed_km_per_s": 28, "slowest_magnon_speed_km_per_s": 3.3, "mean_spins_with_what_they_induce_μB": {"Cr": 2.91}, "chief_couplings": [{"pair": "Cr–Cr", "distance_Å": 3.55, "neighbours": 2, "spins": "parallel", "J_meV": 8.7}, {"pair": "Cr–Cr", "distance_Å": 6.09, "neighbours": 2, "spins": "opposed", "J_meV": -16.6}, {"pair": "Cr–Cr", "distance_Å": 7.05, "neighbours": 4, "spins": "opposed", "J_meV": -2.6}, {"pair": "Cr–Cr", "distance_Å": 7.1, "neighbours": 2, "spins": "parallel", "J_meV": -1.2}, {"pair": "Cr–Cr", "distance_Å": 8.5, "neighbours": 4, "spins": "opposed", "J_meV": -0.18}]}, "ground_state": {"method": "r²SCAN+rVV10", "program": "dft", "energy_above_hull_meV_per_atom": 19, "magnetic_order": "antiferromagnetic"}, "notes_on_the_results": {"notes": ["In this calculation it is an insulator.", "All of one atom's couplings add up to: Cr +59.5 meV. In such a sum each counts as positive where it favours this order. The model fades them out between 7 and 14 Å, and each sum is of the faded ones, though the chief couplings are given whole. In the model, parallel spins lie 45 meV per spin above this order, with the structure held.", "In the model this order is stable against every small turn, so no spiral, canting or other order lies lower.", "In one direction its order has next to no stiffness, since its layers or chains are hardly coupled or since couplings cancel, and a lone layer or chain of such spins never quite orders. So the Monte Carlo's figure is only an estimate: the temperature at which the order spreads across the finite sample that was simulated, or across one of its layers. Whether and where the real crystal orders would depend on its anisotropy and on quantum fluctuations, which are left out.", "The response is on a k-mesh of 135 points, with a smearing of 0.05 eV.", "For Cr, Mn, Fe and Ni, r²SCAN's couplings are usually too strong (judging by Alaei et al., arXiv:2504.15764). Classical spins order too low, which partly hides that in the temperature."]}, "run_times": {"this_property": ["r²SCAN single point (12 atoms, 80 k-points, spin-polarised, light settings): 14 s on 4 vCPUs (Intel Xeon).", "r²SCAN single point with exchange couplings (12 atoms, 135 k-points, spin-polarised): 90 s on 16 vCPUs (Intel Xeon).", "UppASD, classical Heisenberg Monte Carlo temperature scan with the model's ground state and spin waves (2 spins and 92 couplings per cell, supercells of some thousands of spins): 89 s on 2 vCPUs (AMD EPYC).", "Together these used 28 vCPU-minutes."]}}